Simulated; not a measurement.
{"formula": "Hg2BeTe3", "space_group": "Cmc2_1", "property": "second-order optical susceptibility", "method": {"name": "r²SCAN perturbation theory to third order, for the electrons at low frequency with the ions held, on the structure from r²SCAN+rVV10", "program": "The DFT code, with our own scripts for the figures over directions", "known_error": "In our tests on CdTe, ZnGeP₂, GaAs and ZnO, whose gaps in r²SCAN are under 1.5 eV, the largest entries were 1.2, 1.2, 1.35 and 3.2 times those measured with infrared light (ZnO's by Zu et al., arXiv:2304.14532), and a smaller entry was far rougher."}, "notes": ["The response has local fields but no excitons, and keeps r²SCAN's own gap, which is about 0.8 eV on its k-mesh, though a mesh can miss the band edges.", "d is half of χ⁽²⁾, in Voigt's notation with x, y and z along a, b and c. Symmetry, and Kleinman's at low frequency, gives the entries that aren't listed, and all change sign in the inverted crystal.", "A powder's d is Kurtz and Perry's root mean square over orientations, which ignores phase matching. The largest d is a size, without its sign.", "The tests that give the known error had no compound of Hg.", "The values leave out spin–orbit coupling.", "The remaining notes are on the crystal's structure and ground state.", "Without spin–orbit coupling, a narrow gap in r²SCAN+rVV10 of a compound of Sb, Te, Hg or Tl can be too wide as well as too narrow.", "With spin–orbit coupling a gap in r²SCAN+rVV10 is usually too narrow, so it needn't be nearer the real one than the gap without."], "values": {"powder_d_pm_per_V": 84.1, "largest_d_with_pump_and_harmonic_polarised_alike_pm_per_V": 160, "light_polarised_for_that_d": "along c", "d_pm_per_V": {"d33": 160, "d32": -80.0, "d31": -70.0}, "refractive_indices_for_light_polarised": {"along a": 3.223, "along b": 3.233, "along c": 3.146}, "miller_ratio_pm_per_V": 0.106}, "structure": {"cell": {"a": 13.102, "b": 7.596, "c": 7.195}, "sites": [["Hg", "8b", 0.1584, 0.1696, 0], ["Be", "4a", 0, 0.3459, 0.494], ["Te", "4a", 0, 0.3686, 0.8377], ["Te", "8b", 0.1506, 0.1866, 0.391]], "relaxed_in": "r²SCAN+rVV10", "starting_structure": "a calculated one from the Open Quantum Materials Database"}, "ground_state": {"method": "r²SCAN+rVV10", "program": "dft", "energy_above_hull_meV_per_atom": 13, "magnetic_order": "none"}, "notes_on_the_results": {"notes": ["Miller's ratio is the powder's d over the cube of the mean linear susceptibility. The run bounds its own numerical error at 0.04 pm/V in an entry of d."]}, "run_times": {"this_property": ["r²SCAN DFPT Raman tensors and χ⁽²⁾ with their ground state (12 atoms, 36 k-points, 6×6×6 k-mesh for the density and further k-points of its own for the field's response): 24 min on 16 vCPUs (AMD EPYC)."]}}